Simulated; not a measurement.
{"formula": "C8H12MgN2O8", "space_group": "P2_1/c", "property": "effective masses", "method": {"name": "r²SCAN+rVV10 without spin–orbit coupling or phonons, as the bare bands' conductivity masses, averaged over each edge's carriers at 300 K", "program": "The DFT code and BoltzTraP2 26.3.1"}, "notes": ["A carrier's mass is the harmonic mean over directions.", "The distance to the next band is the least at one k-point, among the states within 0.1 eV of the edge.", "Coordinates of k are in the reciprocal axes of the conventional cell.", "The remaining notes are on the crystal's structure and ground state.", "The gap in r²SCAN+rVV10 is typically 20 to 30% too narrow, by our tests."], "caution": "Some of these results are doubtful; see the notes after them.", "values": {"electron_mass_mₑ": 4.9, "electron_masses_by_direction_mₑ": {"along b": 3.1, "at 4° from c": 4.0, "at 4° from the normal to the bc plane": 23}, "electron_density_of_states_mass_mₑ": 5.3, "effective_density_of_conduction_states_at_300_K_per_cm3": 3.1e+20, "conduction_bottom_at": "zone-boundary point k = (0.5, 0, 0)", "distance_to_the_next_conduction_band_eV": 0.06, "hole_mass_mₑ": 3.1, "hole_masses_by_direction_mₑ": {"at 2° from [101]": 1.8, "along b": 3.5, "along [10−1]": 8.2}, "hole_density_of_states_mass_mₑ": 3.4, "effective_density_of_valence_states_at_300_K_per_cm3": 1.6e+20, "valence_top_at": "Γ", "distance_to_the_next_valence_band_eV": 0.06}, "structure": {"cell": {"a": 7.603, "b": 9.385, "c": 7.37, "beta": 108.71}, "sites": [["N", "4e", 0.3596, 0.079, 0.5377], ["H", "4e", 0.1446, 0.0865, 0.6534], ["H", "4e", 0.2223, 0.609, 0.9199], ["H", "4e", 0.2561, 0.2508, 0.6514], ["H", "4e", 0.3466, 0.5874, 0.549], ["H", "4e", 0.3374, 0.6137, 0.1705], ["H", "4e", 0.3569, 0.079, 0.039], ["Mg", "2a", 0, 0, 0], ["C", "4e", 0.0521, 0.1892, 0.3808], ["C", "4e", 0.2052, 0.155, 0.5691], ["C", "4e", 0.348, 0.5754, 0.0339], ["C", "4e", 0.4937, 0.1521, 0.5007], ["O", "4e", 0.0301, 0.6936, 0.6343], ["O", "4e", 0.0161, 0.094, 0.2553], ["O", "4e", 0.2896, 0.4995, 0.5748], ["O", "4e", 0.4948, 0.2146, 0.9954]], "relaxed_in": "r²SCAN+rVV10", "starting_structure": "a measured one from the Crystallography Open Database"}, "ground_state": {"method": "r²SCAN+rVV10", "program": "dft", "energy_above_hull_meV_per_atom": 128, "magnetic_order": "none"}, "notes_on_the_results": {"on_the_method": {"known_error": "We have no test on bands as narrow as its electrons' and holes', whose masses depend strongly on the functional, and whose real carriers often hop as small polarons."}}, "run_times": {"this_property": ["r²SCAN+rVV10 single point with band energies, 6 runs (62 atoms, 20 k-points): from 11 s (bands at 17 k-points) to 62 s (bands at 320 k-points) on 16 vCPUs (AMD EPYC), summing to 3.5 min.", "BoltzTraP2, band interpolation and Boltzmann transport (62 atoms, 8 bands, 479 irreducible k-points): 20 s on 4 vCPUs (AMD EPYC).", "Together these used 58 vCPU-minutes."]}}